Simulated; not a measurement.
{"reaction": "Rh(dmap)3 → Rh(dmap)2 + dmap", "what": "Loss of dmap from tris(1-dimethylamino-2-propoxo)rhodium as a radical, in the gas", "ligands": {"dmap": "1-dimethylamino-2-propoxo"}, "about": "Each species is calculated as one uncharged molecule in vacuum, in its lowest form found, whatever its form in a real solid, liquid or vapour. Molecules are chosen to fill series, and some have never been made.", "series": ["Loss of dmap from M(dmap)3 as a radical, in the gas", "Loss of X from RhX3 as a radical, in the gas"], "method": {"program": "The DFT code, in Gaussian basis sets, with all electrons and scalar relativity (X2C).", "structures": "Shapes, conformers and spins were searched with the learned potential OrbMol-v2. The lowest few of each spin were then relaxed in PBE0-D3(BJ), which also gave the harmonic vibrations. That used x2c-TZVPPall on C and H, and the energies' basis on other atoms.", "energies": "Single points on those structures, each with a search for lower electronic states, in x2c-TZVPPall (quadruple zeta from K on) with added diffuse functions, and with no counterpoise correction. Open shells are unrestricted, and so is a singlet where that lowers it. Each species has the spin that is lowest in ωB97M-V, which is the main method. ωB97M(2) is a double hybrid. Its second-order term can fail badly for a partly filled d shell, above all in the first row.", "thermal_terms": "An ideal gas at 1 bar, of rigid rotors with PBE0-D3(BJ)'s unscaled harmonic vibrations. The entropy of modes under about 100 cm⁻¹ is damped by Grimme's formula. Only one conformer counts, so entropies and free energies of floppy molecules are rough. All the methods share these terms, and the spin–orbit shift.", "charges_and_bond_orders": "Intrinsic charges and spin populations come from the DFT code's own form of intrinsic atomic orbitals, and bond orders are Wiberg–Mayer indices in similar orbitals.", "spin_orbit_coupling": "Its shift is that of self-consistent two-component PBE0, in a triple-zeta basis with spin–orbit core potentials on heavy atoms. A light degenerate radical has its first-order lowering instead, and a free F, Cl or Br atom has its hydride's shift plus that lowering (an atom's from the DFT code's built-in PBE atom)."}, "check_against_measurements": "This reaction counts as unchecked, as the check had too few cases like it. On 30 measured transition metals' bond enthalpies (nearly all to F, Cl or methyl, and none of them to Zr or Hf), ωB97M-V is off by a mean of 18 kJ/mol (4.8%), and passes the marks that were set beforehand.", "check_of_the_search": "Of 139 random reactions that were searched again, with 2.5 times the effort and other random starts, 0 of 263 species and 2 of 32 saddles came out over 4 kJ/mol lower. The largest fall in a barrier was 41 kJ/mol (13%). The reaction enthalpies moved by a mean of 0.1 kJ/mol (0.04%). That leaves out 1 whose repeat hadn't ended.", "products_less_reactants": {"enthalpy_at_298_K_kJ_per_mol": {"ωB97M-V": 203.4, "PBE0-D3(BJ)": 173.5, "r²SCAN-D4": 176.3, "ωB97M(2)": 223.6}, "agreement": "The 4 values agree on its sign. They span 50 kJ/mol, or 25% of ωB97M-V's.", "its_parts_kJ_per_mol": {"ωB97M-V electronic energy": 218.4, "spin–orbit shift": -0.1, "PBE0-D3(BJ) zero-point energy": -19.6, "heating to 298 K": 4.7}, "PBE0-D3(BJ)_entropy_at_298_K_J_per_mol_K": 265, "ωB97M-V_Gibbs_energy_at_1_bar_kJ_per_mol": {"298 K": 125, "500 K": 72, "700 K": 21}, "D3(BJ)_dispersion's_part_of_PBE0's_value_kJ_per_mol": 53.9}, "the_broken_bond_in_PBE0-D3(BJ)": {"ligand": "dmap", "binds": "by 2 of its 2 possible donor atoms", "distances_Å": {"Rh–O": 1.968, "Rh–N": 2.247}, "sum_of_those_bonds'_orders": 0.86, "ligand's_intrinsic_charge_e": -0.34, "ligand's_Bader_charge_e": -0.41, "electronic_energy_to_part_the_unrelaxed_fragments_kJ_per_mol": 409, "their_relaxation_afterwards_kJ_per_mol": {"the rest": -181, "the ligand": -39}}, "ceilings_on_the_rate": {"method": "A rough ceiling, as no path was searched: the equilibrium constant, times the rate at which the two products would rejoin if every collision of hard spheres 5 Å across did so, and at most kT/h. A barrier to rejoining, a change of spin or the need to line up makes the real rate lower, perhaps by powers of ten. It's the forward rate alone, in the high-pressure limit, so a small molecule at a reactor's pressure can be far slower, and a surface far faster. The rates aren't checked against measurements, and an error of 10 kJ/mol changes one 8-fold at 300 °C. The methods share their entropies, whose error can be tenfold too, and isn't in the spread.", "200 °C": {"log10_of_the_rate_per_s": {"ωB97M-V": 0.9, "PBE0-D3(BJ)": 4.2, "r²SCAN-D4": 3.9, "ωB97M(2)": -1.3}, "spread_across_methods_in_powers_of_ten": 5.5, "in_ωB97M-V": {"set_by": "the products' parting", "ΔH_kJ_per_mol": 202, "log10_of_the_prefactor_of_exp(−ΔH/RT)_per_s": 23.3}}, "300 °C": {"log10_of_the_rate_per_s": {"ωB97M-V": 4.7, "PBE0-D3(BJ)": 7.5, "r²SCAN-D4": 7.2, "ωB97M(2)": 2.9}, "spread_across_methods_in_powers_of_ten": 4.6, "in_ωB97M-V": {"set_by": "the products' parting", "ΔH_kJ_per_mol": 202, "log10_of_the_prefactor_of_exp(−ΔH/RT)_per_s": 23.1}}, "400 °C": {"log10_of_the_rate_per_s": {"ωB97M-V": 7.4, "PBE0-D3(BJ)": 9.7, "r²SCAN-D4": 9.5, "ωB97M(2)": 5.8}, "spread_across_methods_in_powers_of_ten": 3.9, "in_ωB97M-V": {"set_by": "the products' parting", "ΔH_kJ_per_mol": 201, "log10_of_the_prefactor_of_exp(−ΔH/RT)_per_s": 23.0}}}, "species": [{"species": "Rh(dmap)3", "name": "tris(1-dimethylamino-2-propoxo)rhodium", "formula": "C15H36N3O3Rh", "spin": "singlet", "spins_tried": ["singlet", "triplet", "quintet"], "starts_relaxed": {"by the learned potential": 46, "by DFT, until clearly higher": 6}, "in_PBE0-D3(BJ)": {"bonds_to_the_centre": [{"ligand": "dmap", "count": 3, "binds": "by 2 of its 2 possible donor atoms", "distances_Å": {"Rh–O": 1.968, "Rh–N": 2.247}, "sum_of_those_bonds'_orders": 0.86, "ligand's_intrinsic_charge_e": -0.34}], "angles_degrees": {"N–Rh–N": [101], "N–Rh–O": [82, 86, 87, 171], "O–Rh–O": [90]}, "centre's_charge_e": {"intrinsic": 1.02, "Bader": 1.24}, "dipole_moment_D": 6.91, "highest_filled_level_eV": -5.04, "orbital_gap_eV": 4.6, "zero_point_energy_kJ_per_mol": 1372.1, "entropy_at_298_K_J_per_mol_K": 677, "strongest_harmonic_infrared_bands_[cm⁻¹,km/mol]": [[656, 183], [1185, 159], [3019, 511], [3039, 139], [3112, 139]], "atoms_Å": "Rh 0.000 0.000 0.000; O -1.247 1.374 -0.656; C -0.606 2.178 -1.582; C -1.532 3.298 -2.016; C 0.643 2.729 -0.920; N 1.499 1.617 -0.433; C 2.302 2.102 0.685; C 2.416 1.234 -1.512; H -0.313 1.598 -2.471; H -1.064 3.938 -2.768; H -2.440 2.871 -2.442; H -1.817 3.914 -1.159; H 0.324 3.314 -0.055; H 1.234 3.383 -1.574; H 2.941 1.308 1.065; H 1.653 2.446 1.487; H 2.937 2.942 0.373; H 3.028 2.096 -1.803; H 1.845 0.855 -2.354; H 3.077 0.438 -1.171; O -1.494 -1.270 0.170; C -2.469 -0.731 0.990; C -3.578 -1.745 1.203; C -1.808 -0.363 2.304; N -0.676 0.570 2.066; C -1.192 1.942 2.110; C 0.288 0.419 3.151; H -2.903 0.176 0.540; H -3.185 -2.648 1.678; H -4.000 -2.026 0.238; H -4.378 -1.340 1.827; H -2.498 0.081 3.032; H -1.403 -1.281 2.736; H -0.375 2.649 1.971; H -1.657 2.133 3.085; H -1.901 2.088 1.302; H -0.177 0.649 4.119; H 0.654 -0.604 3.184; H 1.131 1.091 3.004; O 0.299 -0.604 -1.848; C 0.510 -1.972 -1.861; C 0.839 -2.425 -3.270; C 1.657 -2.264 -0.912; N 1.348 -1.742 0.444; C 2.604 -1.458 1.131; C 0.651 -2.791 1.196; H -0.386 -2.511 -1.516; H 0.020 -2.156 -3.936; H 1.745 -1.930 -3.630; H 0.987 -3.507 -3.320; H 2.535 -1.734 -1.286; H 1.906 -3.330 -0.842; H 2.410 -1.072 2.130; H 3.175 -0.721 0.573; H 3.212 -2.368 1.222; H -0.295 -3.014 0.714; H 0.439 -2.444 2.206; H 1.284 -3.685 1.259"}}, {"species": "Rh(dmap)2", "name": "bis(1-dimethylamino-2-propoxo)rhodium", "formula": "C10H24N2O2Rh", "spin": "doublet", "⟨S²⟩_in_ωB97M-V": 0.754, "spins_tried": ["doublet", "quartet"], "starts_relaxed": {"by the learned potential": 38, "by DFT, until clearly higher": 3}, "in_PBE0-D3(BJ)": {"bonds_to_the_centre": [{"ligand": "dmap", "count": 2, "binds": "by 2 of its 2 possible donor atoms", "distances_Å": {"Rh–O": 1.941, "Rh–N": 2.084}, "sum_of_those_bonds'_orders": 0.99, "ligand's_intrinsic_charge_e": -0.33}], "angles_degrees": {"N–Rh–N": [180], "N–Rh–O": [85, 95], "O–Rh–O": [177]}, "centre's_charge_e": {"intrinsic": 0.66, "Bader": 0.86}, "centre's_intrinsic_spin_population": 0.79, "dipole_moment_D": 0.22, "highest_filled_level_eV": -5.0, "orbital_gap_eV": 3.93, "zero_point_energy_kJ_per_mol": 910.9, "entropy_at_298_K_J_per_mol_K": 557, "strongest_harmonic_infrared_bands_[cm⁻¹,km/mol]": [[673, 181], [1122, 143], [2926, 142], [3000, 122], [3008, 334]], "atoms_Å": "Rh 0.000 0.000 0.000; O 1.264 -0.197 -1.460; C 2.445 -0.849 -1.106; C 3.600 -0.369 -1.966; C 2.733 -0.607 0.368; N 1.512 -0.828 1.170; C 1.255 -2.258 1.363; C 1.617 -0.182 2.478; H 2.334 -1.936 -1.270; H 3.367 -0.540 -3.017; H 3.753 0.703 -1.822; H 4.529 -0.894 -1.728; H 3.009 0.442 0.491; H 3.555 -1.232 0.745; H 1.178 -2.754 0.398; H 2.066 -2.718 1.944; H 0.313 -2.375 1.895; H 2.418 -0.639 3.073; H 0.664 -0.282 2.995; H 1.827 0.877 2.340; O -1.300 0.099 1.438; C -2.566 0.519 1.034; C -3.277 1.242 2.163; C -2.433 1.422 -0.184; N -1.519 0.814 -1.173; C -2.183 -0.253 -1.925; C -1.016 1.817 -2.112; H -3.179 -0.357 0.758; H -2.708 2.127 2.457; H -3.350 0.583 3.029; H -4.286 1.549 1.877; H -1.976 2.360 0.137; H -3.403 1.647 -0.651; H -1.456 -0.719 -2.588; H -3.013 0.154 -2.517; H -2.565 -1.007 -1.240; H -0.272 1.351 -2.756; H -1.835 2.227 -2.717; H -0.538 2.622 -1.557"}}, {"species": "dmap", "name": "1-dimethylamino-2-propoxyl radical", "formula": "C5H12NO", "smiles": "C[C@H]([O])CN(C)C", "spin": "doublet", "⟨S²⟩_in_ωB97M-V": 0.758}], "run_times": ["search over shapes, conformers and spins, with the learned potential OrbMol-v2, 3 runs (19 to 58 atoms): 47 to 968 s each on 4 vCPUs (AMD EPYC).", "PBE0-D3(BJ) relaxations and vibrations, in the DFT code (58 atoms): 2,010 s on 32 vCPUs (AMD EPYC).", "single points in four functionals, with PBE0's charges and bond orders, in the DFT code (58 atoms): 1,542 s on 32 vCPUs (Intel Xeon).", "PBE0-D3(BJ) relaxations and vibrations, in the DFT code (39 atoms): 1,499 s on 16 vCPUs (AMD EPYC).", "single points in four functionals, with PBE0's charges and bond orders, in the DFT code (39 atoms): 724 s on 16 vCPUs (AMD EPYC).", "PBE0-D3(BJ) relaxations and vibrations, in the DFT code (19 atoms): 68 s on 8 vCPUs (AMD EPYC).", "single points in four functionals, with PBE0's charges and bond orders, in the DFT code (19 atoms): 81 s on 8 vCPUs (AMD EPYC).", "PBE0 single points without and with spin–orbit coupling, in the DFT code, 2 runs (39 to 58 atoms): 144 to 426 s each on 16 vCPUs (AMD EPYC).", "PBE0 single points without and with spin–orbit coupling, in the DFT code (19 atoms): 89 s on 4 vCPUs (AMD EPYC).", "PBE0-D3(BJ) single points of the two unrelaxed fragments, in the DFT code (39 atoms): 47 s on 16 vCPUs (AMD EPYC)."]}